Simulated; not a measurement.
{"formula": "LaPuH5", "space_group": "Cc", "property": "effective masses", "method": {"name": "r²SCAN without spin–orbit coupling or phonons, as the bare bands' conductivity masses, averaged over each edge's carriers at 300 K", "program": "The DFT code and BoltzTraP2 26.3.1"}, "notes": ["A carrier's mass is the harmonic mean over directions.", "The distance to the next band is the least at one k-point, among the states within 0.1 eV of the edge.", "The moments are held in their order, which a real crystal may have lost at 300 K. Another order, even of nearly the same energy, can halve or double a heavy mass.", "In reality an actinide's 5f bands are much changed by spin–orbit coupling and by correlation, which are left out, so the figures for any edge that is made of them are only a rough guide.", "The remaining notes are on the crystal's structure and ground state.", "A partly filled 5f shell has several states in r²SCAN, and a calculation can end in one that is up to 0.1 eV per atom above the lowest, with another gap and another ranking of the magnetic orders. An order of the 5f electrons can distort a crystal far more here than it really does: in our tests it strained a cubic one by 3.5%.", "r²SCAN puts the filled 5f levels of plutonium too high and the empty ones too low, so the real gap may be much wider than r²SCAN's.", "The ground state's two gaps alone don't show whether spin–orbit coupling has inverted the bands.", "r²SCAN can choose the wrong magnetic order, or give one to a crystal that really has none."], "caution": "Some of these results are doubtful; see the notes after them.", "values": {"electron_mass_mₑ": 3.2, "electron_masses_by_direction_mₑ": {"at 2° from the normal to the bc plane": 2.4, "at 2° from c": 3.0, "along b": 5.2}, "electron_density_of_states_mass_mₑ": 2.6, "effective_density_of_conduction_states_at_300_K_per_cm3": 1e+20, "distance_to_the_next_conduction_band_of_its_spin_eV": 0.01, "hole_mass_mₑ": 4.5, "hole_masses_by_direction_mₑ": {"at 14° from a": 3.2, "along b": 3.9, "at 14° from the normal to the ab plane": 9.6}, "hole_density_of_states_mass_mₑ": 8.2, "effective_density_of_valence_states_at_300_K_per_cm3": 5.9e+20, "distance_to_the_next_valence_band_of_its_spin_eV": 0.09}, "structure": {"cell": {"a": 7.787, "b": 7.796, "c": 6.67, "beta": 125.46}, "sites": [["La", "4a", 0, 0.1234, 0], ["Pu", "4a", 0.0245, 0.3835, 0.5295], ["H", "4a", 0.1184, 0.3633, 0.264], ["H", "4a", 0.1523, 0.1259, 0.7633], ["H", "4a", 0.2459, 0.3965, 0.0123], ["H", "4a", 0.3765, 0.1122, 0.2595], ["H", "4a", 0.3889, 0.3529, 0.767]], "relaxed_in": "r²SCAN", "starting_structure": "a calculated one, made by putting other elements into a structure from the Materials Project or the Crystallography Open Database and relaxing it with the learned potential PET-OMat"}, "ground_state": {"method": "r²SCAN", "program": "dft", "energy_above_hull_meV_per_atom": 7, "magnetic_order": "antiferromagnetic"}, "notes_on_the_results": {"notes": ["HSE06 leaves no gap, so the real crystal may be a semimetal without these band edges.", "The magnetic cell is twice as large as the crystal's primitive cell. That folds the bands, so the next band can be the same one, brought from another wavevector.", "The remaining notes are on the crystal's structure and ground state.", "The crystal's relaxation began in space group I4_1md with 14 atoms in the primitive cell, and didn't keep that symmetry.", "The ground state's moments on plutonium are the spins alone, without the orbital moments that spin–orbit coupling brings. The real moments on plutonium, and their order, may be quite different, or they may vanish."], "on_the_method": {"known_error": "We have no test on magnets or on bands as narrow as its electrons' and holes', whose masses depend strongly on the functional, and whose real carriers often hop as small polarons."}}, "run_times": {"this_property": ["r²SCAN single point with band energies, 7 runs (28 atoms, 120 k-points, spin-polarised): from 20 s (bands at 1 k-point) to 3.7 min (bands at 320 k-points) on 16 vCPUs, summing to 13 min.", "BoltzTraP2, band interpolation and Boltzmann transport (28 atoms, 22 bands, 590 irreducible k-points): 30 s on 4 vCPUs (Intel Xeon).", "Together these used 3.4 vCPU-hours."]}}